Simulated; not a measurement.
{"formula": "YPtAu", "space_group": "I4mm", "property": "Bader charges", "method": {"name": "r²SCAN, with Bader's analysis of the density", "program": "our DFT code", "known_error": "In our tests on over 100 crystals, our DFT code's and VASP's mean charges of an element differed by 0.01 e in the median, and by about 0.3 e at most, in perchlorates, where our DFT code's match a calculation with all the electrons."}, "notes": ["A Bader charge is not an oxidation state: in a salt it's usually smaller, and in an alloy it also counts how the atoms share the space.", "Our own script averages the atoms' charges, and gives any maximum of the density on a bond between two like atoms of a non-metal or metalloid to those atoms.", "Electrons between the atoms, as in an electride, count as an atom's unless the density has a maximum there.", "The values leave out spin–orbit coupling."], "values": {"mean_charges_e": {"Y": 1.8, "Pt": -1.06, "Au": -0.74}, "mean_basin_volumes_Å3": {"Y": 13.7, "Pt": 23.7, "Au": 22.9}}, "structure": {"cell": {"a": 3.668, "c": 8.955}, "sites": [["Y", "2a", 0, 0, 0], ["Pt", "2a", 0, 0, 0.3443], ["Au", "2a", 0, 0, 0.6724]], "relaxed_in": "r²SCAN", "starting_structure": "a calculated one from the Alexandria database"}, "ground_state": {"method": "r²SCAN", "program": "our DFT code", "energy_above_hull_meV_per_atom": 76, "magnetic_order": "none"}, "run_times": {"this_property": ["Our DFT code, r²SCAN single point with Bader charges (3 atoms, 3,888 k-points): 30 s on 4 vCPUs (Intel Xeon)."]}}